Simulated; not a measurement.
{"formula": "Mg6Cu16Si7", "space_group": "Fm-3m", "property": "shifts of the vibrations at Γ with pressure", "method": {"name": "harmonic modes at Γ, from force constants by perturbation theory in r²SCAN, in cells with 2% less and more volume, with the shape and atoms relaxed", "program": "The DFT code, with our own scripts for the modes and their slopes", "known_error": "In our only test on a metal, Sb, the slope was nearly twice the measured one, while in 14 insulators without moments, half of 62 measured slopes, all under 10 cm⁻¹ per GPa, were met within 0.4."}, "notes": ["A Grüneisen parameter is −d ln ν/d ln V, and a slope is that times the frequency over the bulk modulus, both at zero pressure and 0 K.", "In our tests, two codes' Grüneisen parameters differed by up to 0.15 for lines above 170 cm⁻¹, and mostly by up to 0.4 for those from 90 to 150, and none under 90 was compared. For a line near 90 cm⁻¹ that pressure softens fast, they were −5.9 and −4.4.", "In our tests on 20 non-magnetic metals in r²SCAN, 1.5 times the k-points along each axis changed the highest line's Grüneisen parameter by 3% or less in 18, and by 10 and 14% in the other two.", "The k-points can move a metal's low modes far: in our tests a denser mesh raised one by half in one metal, and made a large imaginary one real in another."], "caution": "Some of these results are doubtful; see the notes after them.", "structure": {"cell": {"a": 11.584}, "sites": [["Mg", "24e", 0.2965, 0, 0], ["Cu", "32f", 0.1201, 0.1201, 0.1201], ["Cu", "32f", 0.3319, 0.3319, 0.3319], ["Si", "4a", 0, 0, 0], ["Si", "24d", 0, 0.25, 0.25]], "relaxed_in": "r²SCAN", "starting_structure": "a measured one from the Crystallography Open Database"}, "values": {"highest_mode_slope_cm-1_per_GPa": 5.4, "highest_mode_gruneisen_parameter": 1.63, "least_gruneisen_parameter_of_modes_from_50_cm-1": 1.3, "modes": [{"frequency_cm-1": 87, "symmetry": "T2u", "allowed_in": "neither Raman nor infrared", "gruneisen_parameter": 2.0, "slope_cm-1_per_GPa": 1.4, "kinetic_energy_and_motion": "Cu 82%, Si 18%"}, {"frequency_cm-1": 97, "symmetry": "Eg", "allowed_in": "Raman", "gruneisen_parameter": 2.8, "slope_cm-1_per_GPa": 2.2, "kinetic_energy_and_motion": "Cu 71%, Mg 29%"}, {"frequency_cm-1": 111, "symmetry": "T1u", "allowed_in": "infrared", "gruneisen_parameter": 1.8, "slope_cm-1_per_GPa": 1.6, "kinetic_energy_and_motion": "Cu 86%"}, {"frequency_cm-1": 114, "symmetry": "T2g", "allowed_in": "Raman", "gruneisen_parameter": 1.3, "slope_cm-1_per_GPa": 1.2, "kinetic_energy_and_motion": "Cu 96%"}, {"frequency_cm-1": 115, "symmetry": "T1g", "allowed_in": "neither Raman nor infrared", "gruneisen_parameter": 2.2, "slope_cm-1_per_GPa": 2.0, "kinetic_energy_and_motion": "Cu 99%"}, {"frequency_cm-1": 121, "symmetry": "Eu", "allowed_in": "neither Raman nor infrared", "gruneisen_parameter": 1.9, "slope_cm-1_per_GPa": 1.9, "kinetic_energy_and_motion": "Cu 97%"}, {"frequency_cm-1": 128, "symmetry": "T1u", "allowed_in": "infrared", "gruneisen_parameter": 2.0, "slope_cm-1_per_GPa": 2.0, "kinetic_energy_and_motion": "Cu 90%"}, {"frequency_cm-1": 139, "symmetry": "T2g", "allowed_in": "Raman", "gruneisen_parameter": 2.3, "slope_cm-1_per_GPa": 2.6, "kinetic_energy_and_motion": "Cu 100%"}, {"frequency_cm-1": 141, "symmetry": "Eu", "allowed_in": "neither Raman nor infrared", "gruneisen_parameter": 1.8, "slope_cm-1_per_GPa": 2.0, "kinetic_energy_and_motion": "Cu 85%"}, {"frequency_cm-1": 144, "symmetry": "T2g", "allowed_in": "Raman", "gruneisen_parameter": 2.5, "slope_cm-1_per_GPa": 2.9, "kinetic_energy_and_motion": "Cu 99%"}, {"frequency_cm-1": 145, "symmetry": "A2u", "allowed_in": "neither Raman nor infrared", "gruneisen_parameter": 1.8, "slope_cm-1_per_GPa": 2.1, "kinetic_energy_and_motion": "Cu 100%"}, {"frequency_cm-1": 145, "symmetry": "T2u", "allowed_in": "neither Raman nor infrared", "gruneisen_parameter": 1.7, "slope_cm-1_per_GPa": 1.9, "kinetic_energy_and_motion": "Cu 76%, Si 23%"}, {"frequency_cm-1": 153, "symmetry": "A1g", "allowed_in": "Raman", "gruneisen_parameter": 1.7, "slope_cm-1_per_GPa": 2.1, "kinetic_energy_and_motion": "Cu 93%"}, {"frequency_cm-1": 162, "symmetry": "T1u", "allowed_in": "infrared", "gruneisen_parameter": 1.5, "slope_cm-1_per_GPa": 2.0, "kinetic_energy_and_motion": "Cu 74%, Si 21%"}, {"frequency_cm-1": 176, "symmetry": "T1g", "allowed_in": "neither Raman nor infrared", "gruneisen_parameter": 2.11, "slope_cm-1_per_GPa": 3.0, "kinetic_energy_and_motion": "Cu 84%, Mg 16%"}, {"frequency_cm-1": 179, "symmetry": "Eg", "allowed_in": "Raman", "gruneisen_parameter": 1.61, "slope_cm-1_per_GPa": 2.3, "kinetic_energy_and_motion": "Mg 69%, Cu 31%"}, {"frequency_cm-1": 182, "symmetry": "T1u", "allowed_in": "infrared", "gruneisen_parameter": 1.71, "slope_cm-1_per_GPa": 2.5, "kinetic_energy_and_motion": "Mg 76%, Cu 20%"}, {"frequency_cm-1": 186, "symmetry": "A2u", "allowed_in": "neither Raman nor infrared", "gruneisen_parameter": 2.16, "slope_cm-1_per_GPa": 3.2, "kinetic_energy_and_motion": "Cu 100%"}, {"frequency_cm-1": 197, "symmetry": "A1g", "allowed_in": "Raman", "gruneisen_parameter": 2.14, "slope_cm-1_per_GPa": 3.4, "kinetic_energy_and_motion": "Cu 76%, Mg 24%"}, {"frequency_cm-1": 207, "symmetry": "T2u", "allowed_in": "neither Raman nor infrared", "gruneisen_parameter": 2.09, "slope_cm-1_per_GPa": 3.5, "kinetic_energy_and_motion": "Mg 65%, Si 32%"}, {"frequency_cm-1": 209, "symmetry": "A1g", "allowed_in": "Raman", "gruneisen_parameter": 1.76, "slope_cm-1_per_GPa": 3.0, "kinetic_energy_and_motion": "Mg 69%, Cu 31%"}, {"frequency_cm-1": 215, "symmetry": "T1u", "allowed_in": "infrared", "gruneisen_parameter": 2.14, "slope_cm-1_per_GPa": 3.7, "kinetic_energy_and_motion": "Mg 56%, Si 30%"}, {"frequency_cm-1": 215, "symmetry": "Eg", "allowed_in": "Raman", "gruneisen_parameter": 1.96, "slope_cm-1_per_GPa": 3.4, "kinetic_energy_and_motion": "Cu 98%"}, {"frequency_cm-1": 216, "symmetry": "T2g", "allowed_in": "Raman", "gruneisen_parameter": 2.07, "slope_cm-1_per_GPa": 3.6, "kinetic_energy_and_motion": "Cu 94%"}, {"frequency_cm-1": 235, "symmetry": "T1g", "allowed_in": "neither Raman nor infrared", "gruneisen_parameter": 2.01, "slope_cm-1_per_GPa": 3.8, "kinetic_energy_and_motion": "Mg 83%, Cu 17%"}, {"frequency_cm-1": 252, "symmetry": "T2u", "allowed_in": "neither Raman nor infrared", "gruneisen_parameter": 2.07, "slope_cm-1_per_GPa": 4.2, "kinetic_energy_and_motion": "Si 71%, Cu 15%; stretches Cu–Si"}, {"frequency_cm-1": 259, "symmetry": "T2g", "allowed_in": "Raman", "gruneisen_parameter": 1.97, "slope_cm-1_per_GPa": 4.2, "kinetic_energy_and_motion": "Mg 89%"}, {"frequency_cm-1": 274, "symmetry": "T1u", "allowed_in": "infrared", "gruneisen_parameter": 1.96, "slope_cm-1_per_GPa": 4.4, "kinetic_energy_and_motion": "Si 71%, Mg 19%; stretches Cu–Si"}, {"frequency_cm-1": 299, "symmetry": "T1u", "allowed_in": "infrared", "gruneisen_parameter": 1.84, "slope_cm-1_per_GPa": 4.4, "kinetic_energy_and_motion": "Si 75%, Mg 17%; stretches Cu–Si"}, {"frequency_cm-1": 302, "symmetry": "T2u", "allowed_in": "neither Raman nor infrared", "gruneisen_parameter": 2.1, "slope_cm-1_per_GPa": 5.2, "kinetic_energy_and_motion": "Si 56%, Cu 24%, Mg 20%; stretches Cu–Si"}, {"frequency_cm-1": 326, "symmetry": "T1u", "allowed_in": "infrared", "gruneisen_parameter": 2.06, "slope_cm-1_per_GPa": 5.5, "kinetic_energy_and_motion": "Si 86%; stretches Cu–Si"}, {"frequency_cm-1": 391, "symmetry": "Eu", "allowed_in": "neither Raman nor infrared", "gruneisen_parameter": 1.95, "slope_cm-1_per_GPa": 6.2, "kinetic_energy_and_motion": "Si 82%, Cu 18%; stretches Cu–Si"}, {"frequency_cm-1": 401, "symmetry": "T1u", "allowed_in": "infrared", "gruneisen_parameter": 1.8, "slope_cm-1_per_GPa": 5.8, "kinetic_energy_and_motion": "Si 88%; stretches Cu–Si"}, {"frequency_cm-1": 410, "symmetry": "A2u", "allowed_in": "neither Raman nor infrared", "gruneisen_parameter": 1.63, "slope_cm-1_per_GPa": 5.4, "kinetic_energy_and_motion": "Si 100%; stretches Cu–Si"}], "bulk_modulus_GPa": 123}, "ground_state": {"method": "r²SCAN", "program": "dft", "energy_above_hull_meV_per_atom": 0, "magnetic_order": "none"}, "notes_on_the_results": {"notes": ["If it's really a metal, free electrons largely hide the infrared lines.", "A separate calculation of its harmonic spectrum, by frozen waves, found no imaginary mode at its own wavevectors."]}, "run_times": {"this_property": ["r²SCAN relaxation in a fixed cell, 3 runs (29 atoms, 6×6×6 k-mesh, 3 steps): 12 to 25 s each on 16 vCPUs (AMD EPYC), summing to 62 s.", "r²SCAN DFPT Γ-point phonons with their ground state, 3 runs (29 atoms, 6×6×6 k-mesh): 81 min to 2.2 h each on 16 vCPUs, summing to 4.9 h.", "Together these used 79 vCPU-hours."]}}